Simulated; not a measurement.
{"formula": "FePt", "space_group": "Pmma", "property": "plasma frequency and Fermi velocity", "method": {"name": "r²SCAN", "program": "The DFT code and BoltzTraP2 26.3.1", "known_error": "In our tests on 28 metals, its plasma frequencies missed the measured ones by 13% in the median and were mostly too high, most of all in the magnets Fe and FeSn, at 1.7 and 2.6 times the measured."}, "notes": ["BoltzTraP2 interpolated the bands from 935 irreducible k-points. The sums over the Fermi surface are at 300 K, without spin–orbit coupling. The plasma frequency is Drude's, unscreened. All electrons are taken to have one mean free path λ, which isn't calculated. Correlations that make electrons heavier are left out.", "These are the figures of the magnetic order that is given, and can change much with that order.", "The remaining notes are on the crystal's structure and ground state.", "r²SCAN puts the magnetic metals Cr, Fe and Co too low in energy beside many of their compounds, so one that has been made can seem unstable, most of all where that element is among its competing phases.", "r²SCAN can give a metal moments that are too large, or that the real one lacks, and can choose the wrong order."], "caution": "The crystal's structure or ground state is in some doubt; see the notes after the results.", "values": {"plasma_frequency_eV": 6.12, "rms_fermi_velocity_1e5_m_per_s": 6.22, "resistivity_times_mean_free_path_1e-16_ohm_m2": 10.1, "lowest_plasma_frequency_eV": 5.8, "highest_plasma_frequency_eV": 6.43, "resistivity_times_mean_free_path_along_best_axis_1e-16_ohm_m2": 7.34, "resistivity_times_mean_free_path_along_worst_axis_1e-16_ohm_m2": 12.5, "spin_polarisation_of_current_percent": 57}, "structure": {"cell": {"a": 4.455, "b": 2.716, "c": 4.627}, "sites": [["Fe", "2e", 0.25, 0, 0.1864], ["Pt", "2f", 0.25, 0.5, 0.6902]], "relaxed_in": "r²SCAN", "starting_structure": "a calculated one from the Alexandria database"}, "ground_state": {"method": "r²SCAN", "program": "dft", "energy_above_hull_meV_per_atom": 41, "magnetic_order": "ferromagnetic", "kind_of_order_is_decided_in_this_method": false}, "notes_on_the_results": {"notes": ["The plasma frequency is 6.43 eV along b, 6.12 along a and 5.80 along c, with a root mean square of 6.12.", "The resistivity times λ is 7.34 × 10⁻¹⁶ Ω m² along b, 12.3 along c and 12.5 along a, with a harmonic mean of 10.1.", "The mean plasma frequency is 5.42 eV for the majority spin and 2.84 eV for the minority spin, which add in squares. In these sums the two spins have 0.13 and 0.39 states per eV and atom, with root-mean-square velocities of 11.2 and 3.32 × 10⁵ m/s. With one relaxation time, the current's spin polarisation is 57%, in favour of the majority spin.", "The remaining notes are on the crystal's structure and ground state.", "The crystal's relaxation began in space group Cmcm with 4 atoms in the primitive cell, and didn't keep that symmetry.", "The crystal lies 41 meV per atom above another structure of this formula, a measured one (COD 1540807) in space group P4/mmm.", "The magnetic order is undecided, since an order that lay near or below parallel spins in rougher runs has no final run on this structure."]}, "run_times": {"this_property": ["r²SCAN single point with band energies, 4 runs (4 atoms, 3,740 k-points, spin-polarised): from 19 s (bands at 468 k-points) to 28 s (bands at 368 k-points) on 16 vCPUs, summing to 90 s.", "BoltzTraP2, band interpolation and Boltzmann transport, 2 runs (4 atoms, 13 bands): 23 s (368 irreducible k-points) and 33 s (935 irreducible k-points) on 4 vCPUs (AMD EPYC).", "Together these used 28 vCPU-minutes."]}}